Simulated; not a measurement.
{"formula": "Sr3Mn2ZrO9", "space_group": "P-3m1", "property": "lattice thermal conductivity", "of": {"temperature_K": 300}, "method": {"name": "harmonic phonons by finite displacements in r²SCAN+U", "program": "Our DFT code for the forces and phonopy 4.13 for the interpolation, with our own scripts for the force constants and sums", "known_error": "In our tests of r²SCAN, 11 of 136 crystals with a measured structure had an imaginary mode, and in 7 crystals whose lowest mode was at 20i to 73i cm⁻¹, VASP's lay within 9 cm⁻¹ of it."}, "notes": ["The remaining notes are on the crystal's structure and ground state.", "In our tests on oxides, the gap in r²SCAN with a U missed measured ones by 0.5 eV on average, and was about as often too wide as too narrow.", "r²SCAN+U can choose the wrong magnetic order, or give one to a crystal that really has none."], "caution": "Some of these results are doubtful; see the notes after them.", "structure": {"cell": {"a": 5.514, "c": 6.796}, "sites": [["Sr", "1a", 0, 0, 0], ["Sr", "2d", "1/3", "2/3", 0.3158], ["Mn", "2d", "1/3", "2/3", 0.8392], ["Zr", "1b", 0, 0, 0.5], ["O", "3e", 0.5, 0, 0], ["O", "6i", 0.1741, 0.8259, 0.6781]], "relaxed_in": "r²SCAN+U (U = 1.7 eV on Mn)", "starting_structure": "a calculated one from the Alexandria database"}, "values": {"conductivity_W_per_m_K": null}, "ground_state": {"method": "r²SCAN+U", "program": "our DFT code", "energy_above_hull_meV_per_atom": 13, "magnetic_order": "antiferromagnetic"}, "notes_on_the_results": {"notes": ["No conductivity was calculated, since the Boltzmann equation needs every phonon to be real.", "There are imaginary modes at 1 of the 4 wavevectors that were calculated. The lowest calculated mode is 57i cm⁻¹ at A. It has 100% of its kinetic energy on O, and moves the atoms mostly perpendicular to c. O moves furthest. So the crystal would distort at 0 K, unless zero-point motion prevents it. Heat can make such a structure stable, which harmonic phonons can't show."]}, "run_times": {"this_property": ["Our DFT code, r²SCAN+U single point (15 atoms, 144 k-points, spin-polarised): 39 s on 4 vCPUs (AMD EPYC).", "Our DFT code, r²SCAN+U single point, 56 runs (spin-polarised): from 12 s (15 atoms, 144 k-points) to 62 s (30 atoms, 72 k-points) on 16 vCPUs (AMD EPYC), summing to 35 min.", "Our DFT code, PBEsol+U single point, 2 runs (15 atoms, spin-polarised): 11 s (4×4×4 k-mesh) and 25 s (288 k-points) on 4 vCPUs (AMD EPYC).", "Our DFT code, PBEsol+U relaxation (15 atoms, 4×4×4 k-mesh, spin-polarised, 6 steps): 19 s on 4 vCPUs (AMD EPYC).", "Our DFT code, PBEsol+U single point with band energies (15 atoms, 288 k-points, bands at 38 k-points, spin-polarised): 16 s on 16 vCPUs (AMD EPYC).", "Our DFT code, PBEsol+U single point with band energies, 5 runs (15 atoms, 288 k-points, spin-polarised): from 27 s (bands at 7 k-points) to 34 s (bands at 19 k-points) on 4 vCPUs (AMD EPYC), summing to 2.5 min.", "Our DFT code, PBEsol+U DFPT permittivity and Born charges with their ground state (15 atoms, 100 k-points, further k-points of its own for the field's response, spin-polarised): 53 s on 16 vCPUs (AMD EPYC).", "phonopy, phonon spectrum and thermal properties from given force constants (15 atoms): 3 s on 4 vCPUs (AMD EPYC).", "phonopy, phonon density of states from given force constants (15 atoms): 2 s on 4 vCPUs (AMD EPYC).", "Together these used 9.8 vCPU-hours."]}}